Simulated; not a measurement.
{"formula": "C8H6Cu2I2N2", "space_group": "P2_1/c", "property": "band gap", "method": {"name": "HSE06, without phonons or spin–orbit coupling, but for the values that name the coupling", "program": "dft", "known_error": "In our tests on 80 compounds of Cu or Ag, HSE06 missed the measured gap by 0.35 eV on average, and was usually too narrow."}, "notes": ["The change that spin–orbit coupling makes to the gap is from HSE06 made self-consistent with it.", "Coordinates of k are in the reciprocal axes of the conventional cell.", "The remaining notes are on the crystal's structure and ground state.", "r²SCAN binds monovalent Cu in halides too weakly against divalent Cu and the metal, by 0.3 to 0.5 eV for each Cu atom in our tests against measurement. So it makes the real CuCl, CuBr and CuI unstable, and halides with less Cu too stable."], "structure": {"cell": {"a": 4.294, "b": 17.398, "c": 14.186, "beta": 104.03}, "sites": [["Cu", "4e", 0.1527, 0.0591, 0.3108], ["Cu", "4e", 0.2366, 0.6724, 0.2539], ["C", "4e", 0.0079, 0.1717, 0.7948], ["C", "4e", 0.0392, 0.0914, 0.7796], ["C", "4e", 0.228, 0.2084, 0.8711], ["C", "4e", 0.2928, 0.051, 0.8408], ["C", "4e", 0.4023, 0.5962, 0.8489], ["C", "4e", 0.43, 0.6753, 0.8347], ["C", "4e", 0.4707, 0.1673, 0.9304], ["C", "4e", 0.5039, 0.0881, 0.915], ["N", "4e", 0.1732, 0.5538, 0.7934], ["N", "4e", 0.2317, 0.7135, 0.7642], ["H", "4e", 0.2024, 0.2304, 0.381], ["H", "4e", 0.3201, 0.5096, 0.3271], ["H", "4e", 0.3003, 0.5564, 0.5385], ["H", "4e", 0.3584, 0.696, 0.5115], ["H", "4e", 0.3776, 0.2076, 0.618], ["H", "4e", 0.4239, 0.0672, 0.5939], ["I", "4e", 0.1761, 0.1294, 0.1468], ["I", "4e", 0.2376, 0.6036, 0.0863]], "relaxed_in": "r²SCAN+rVV10", "starting_structure": "a measured one from the Crystallography Open Database"}, "values": {"band_gap_eV": 1.79, "gap_type": "direct", "valence_top_at": "Γ", "conduction_bottom_at": "Γ", "least_direct_gap_eV": 1.79, "band_gap_with_spin_orbit_eV": 1.68, "least_direct_gap_with_spin_orbit_eV": 1.68}, "ground_state": {"method": "r²SCAN+rVV10", "program": "dft", "energy_above_hull_meV_per_atom": 208, "band_gap_eV": 0.9, "band_gap_with_spin_orbit_eV": 0.84, "magnetic_order": "none"}, "notes_on_the_results": {"notes": ["The valence bands are as high at the zone-boundary point k = (0, 0.5, 0.5), to within 0.01 eV."]}, "run_times": {"this_property": ["HSE06 single point with band energies, 2 runs (80 atoms, 6 k-points): 47 s (bands at 1 k-point) and 85 s (bands at 6 k-points) on 32 vCPUs (Intel Xeon).", "HSE06+SOC single point with band energies (80 atoms, 6 k-points, bands at 1 k-point): 4.3 min on 32 vCPUs (Intel Xeon).", "Together these used 3.5 vCPU-hours."]}}